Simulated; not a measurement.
{"formula": "SrU(BO3)2", "space_group": "R-3", "property": "effective masses", "method": {"name": "r²SCAN+U without spin–orbit coupling or phonons, as the bare bands' conductivity masses, averaged over each edge's carriers at 300 K", "program": "The DFT code and BoltzTraP2 26.3.1"}, "notes": ["A carrier's mass is the harmonic mean over directions.", "The distance to the next band is the least at one k-point, among the states within 0.1 eV of the edge.", "A density-of-states mass is that of one band with both spins which would hold as many carriers.", "The moments are held in their order, which a real crystal may have lost at 300 K. Another order, even of nearly the same energy, can halve or double a heavy mass.", "Values are capped at 50 mₑ. A heavier mass is only rough, and the interpolation's noise can make it far too light.", "These masses can depend strongly on the U, and with the same U two codes differed by a quarter in one of our tests. Real carriers in such a crystal may hop as small polarons, which are left out.", "In reality an actinide's 5f bands are much changed by spin–orbit coupling and by correlation, which are left out, so the figures for any edge that is made of them are only a rough guide.", "Coordinates of k are in the reciprocal axes of the conventional cell.", "The remaining notes are on the crystal's structure and ground state.", "The ground state's moments on uranium are the spins alone, without the orbital moments that spin–orbit coupling brings. The real moments on uranium, and their order, may be quite different, or they may vanish.", "In our tests on UO₂, CeO₂ and CeF₃, the gap in r²SCAN+U was about 1 to 3 eV too narrow (against the measured gaps in Chen and Kaltsoyannis, J. Phys. Chem. C 126, 11426, 2022; Lukens et al., Chemical Science, 2023; and Itoh et al., Journal of Luminescence, 2009).", "With spin–orbit coupling a gap in r²SCAN+U is usually too narrow, so it needn't be nearer the real one than the gap without.", "r²SCAN+U can choose the wrong magnetic order, or give one to a crystal that really has none."], "caution": "Some of these results are doubtful; see the notes after them.", "structure": {"cell": {"a": 5.129, "c": 17.734}, "sites": [["Sr", "3a", 0, 0, 0], ["U", "3b", 0, 0, 0.5], ["B", "6c", 0, 0, 0.2449], ["O", "18f", 0.0304, 0.2825, 0.245]], "relaxed_in": "r²SCAN+U (U = 1 eV on uranium)", "starting_structure": "a calculated one from the Alexandria database"}, "values": {"electron_mass_mₑ": 9.7, "electron_masses_by_direction_mₑ": {"in the ab plane": 7.1, "along c": 38}, "electron_density_of_states_mass_mₑ": 10, "effective_density_of_conduction_states_at_300_K_per_cm3": 7.9e+20, "conduction_bottom_at": "zone-boundary point k = (0.5, 0, 0.5)", "distance_to_the_next_conduction_band_of_its_spin_eV": 0.02, "distance_to_the_conduction_bottom_of_the_other_spin_eV": 0.81, "hole_mass_mₑ": "over 50", "hole_masses_by_direction_mₑ": {"in the ab plane": "over 50", "along c": "over 50"}, "hole_density_of_states_mass_mₑ": 23, "effective_density_of_valence_states_at_300_K_per_cm3": 2.7e+21, "valence_top_at": "Γ", "distance_to_the_next_valence_band_of_its_spin_eV": 0.11, "distance_to_the_valence_top_of_the_other_spin_eV": 2.04}, "ground_state": {"method": "r²SCAN+U", "program": "dft", "energy_above_hull_meV_per_atom": 42, "magnetic_order": "ferromagnetic", "kind_of_order_is_decided_in_this_method": false}, "notes_on_the_results": {"notes": ["Holes, whose edge lies at Γ: 92 mₑ in the ab plane and 150 along c, with a harmonic mean of 110. Their density-of-states mass, that of one band with both spins which would hold as many carriers as all their valleys do, is 22.6 mₑ. At the edge's own wavevector, the next band of its spin lies 0.30 eV lower. Among the states within 0.1 eV of the edge, that vertical distance falls to about 0.11 eV. The other spin's edge lies about 2.04 eV lower.", "The gap of these bands, 2.04 eV, is well under HSE06's, 3.43, so their edges may be other states than the real ones, or have other shapes.", "The remaining notes are on the crystal's structure and ground state.", "The magnetic order is undecided, since the lowest states are too close to rank with confidence."], "on_the_method": {"known_error": "We have no test on magnets or on bands as narrow as its electrons' and holes', whose masses depend strongly on the functional and the U, and whose real carriers often hop as small polarons."}}, "run_times": {"this_property": ["r²SCAN+U single point with band energies, 4 runs (10 atoms, 400 k-points, spin-polarised): from 11 s (bands at 78 k-points) to 28 s (bands at 320 k-points) on 16 vCPUs (Intel Xeon), summing to 89 s.", "BoltzTraP2, band interpolation and Boltzmann transport (10 atoms, 4 bands, 227 irreducible k-points): 6 s on 4 vCPUs (Intel Xeon).", "Together these used 24 vCPU-minutes."]}}